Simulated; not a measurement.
{"formula": "Ti3PtN", "space_group": "Imma", "property": "orbital make-up of the electronic states", "method": {"name": "r²SCAN, with Löwdin's projections of the states", "program": "our DFT code", "known_error": "In our tests on 61 crystals, our DFT code and VASP agreed within 0.05 eV on a centre and 1 point on a share nine times in ten, but another choice of orbitals often changes a share by 10 to 60% of itself, and typically moves a centre by 0.1 eV, or by 0.3 for an early metal's d and 0.7 for a metal's p."}, "notes": ["Our DFT code projects the states on free atoms' orbitals, made orthogonal by Löwdin's method, and our own script averages over energy, so counts and shares are approximate.", "A shell's centre is the mean energy of the middle 80% of its filled states, over all its element's atoms, and its marks are the means around their 10% and 90% points. Its count includes its share of the bonds, so a formally empty shell has one too.", "What a shell has below the lowest energy that is counted, as in the 2s bands of N, O and F, is left out, so its count can be short.", "Energies are from the Fermi level, and states are counted down to −12 eV. A shell may have gaps between its marks, so its centre is a mean and needn't be a level. Weight in a distant band can pull a mark far out, and the centre too.", "Densities of states are of both spins, and are converged to about 5%, except beside narrow peaks and in dips. Those at the Fermi level are averaged over about 0.1 eV, so beside a steep edge they take in its tail.", "The rest of the states lies in shells that aren't named, such as most elements' outer s, or in no orbital, as between the atoms. Most metals' empty p shells aren't projected on, so their neighbours' counts and shares take in part of that weight.", "These states are calculated without spin–orbit coupling, which would split Pt 5d."], "values": {"filled_shells": {"Ti 3d": {"electrons_per_atom": 2.7, "centre_eV": -2.49, "lower_mark_eV": -5.7, "upper_mark_eV": -0.4}, "Pt 5d": {"electrons_per_atom": 8.8, "centre_eV": -4.1, "lower_mark_eV": -4.9, "upper_mark_eV": -3.0}, "N 2p": {"electrons_per_atom": 4.2, "centre_eV": -5.55, "lower_mark_eV": -6.9, "upper_mark_eV": -3.8}}, "states_at_the_fermi_level_per_eV_per_atom": 0.55, "mean_states_per_eV_per_atom_in_ranges_from_the_fermi_level": {"−1.5 to 0 eV": 0.69, "−0.3 to 0 eV": 0.53, "0 to 0.3 eV": 0.92, "0 to 1.5 eV": 0.97}, "shares_at_the_fermi_level_percent": {"Ti 3d": 86, "Pt 5d": 8, "N 2p": 1, "the rest": 5}, "states_at_the_fermi_level_per_eV_per_atom_of_its_element": {"Ti 3d": 0.78, "Pt 5d": 0.22, "N 2p": 0.032}}, "structure": {"cell": {"a": 5.777, "b": 8.132, "c": 5.802}, "sites": [["Ti", "4e", 0, 0.25, 0.0586], ["Ti", "8g", 0.25, 0.5319, 0.25], ["Pt", "4e", 0, 0.25, 0.5029], ["N", "4a", 0, 0, 0]], "relaxed_in": "r²SCAN", "starting_structure": "a calculated one from the Open Quantum Materials Database"}, "ground_state": {"method": "r²SCAN", "program": "our DFT code", "energy_above_hull_meV_per_atom": 0, "magnetic_order": "none"}, "notes_on_the_results": {"notes": ["Within 1.5 eV of the Fermi level the density of states, per eV and atom and averaged over about 0.1 eV, is highest (1.24) at −1.15 eV. It stays above half of that from −1.38 to −0.78 eV. Within 1.5 eV of the Fermi level it is lowest (0.38) at −0.40 eV."]}, "run_times": {"this_property": ["Our DFT code, r²SCAN single point with density of states (10 atoms, 9×9×9 k-mesh, 16×16×16 k-mesh for the density of states): 60 s on 16 vCPUs (Intel Xeon)."]}}